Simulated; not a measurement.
{"formula": "ErCoSi", "space_group": "Pnma", "property": "magnetic moments under pressure", "method": {"name": "r²SCAN, from cells of slightly less and more volume with the shape and atoms relaxed, at 0 K", "program": "our DFT code", "known_error": "In our tests of r²SCAN on three strongly magnetic metals, the net moment's fall with pressure was within 12% of the measured one in two of them, but three times too small in YFe₂, and in 29 crystals whose d ln m/d ln V was 1 or more, another meta-GGA found no magnetic order in half, and typically differed by a factor of two in the rest; none of those tests used our PAW files with 4f in the core."}, "notes": ["The remaining notes are on the crystal's structure and ground state.", "A real form can lie above another if it is made at high pressure or temperature. DFT can also misrank two forms, as r²SCAN puts rutile above anatase, and hcp Co above bcc.", "Er is calculated as trivalent, with its 4f electrons held in the core, so their moment and levels are left out. Its PAW file is pslibrary's, regenerated with an added f projector that was set by agreement with VASP.", "r²SCAN puts the magnetic metals Cr, Fe and Co too low in energy beside many of their compounds, so one that has been made can seem unstable, most of all where that element is among its competing phases.", "r²SCAN can give a metal moments that are too large, or that the real one lacks, and can choose the wrong order."], "caution": "The crystal's structure or ground state is in some doubt; see the notes after the results.", "structure": {"cell": {"a": 6.807, "b": 4.165, "c": 6.856}, "sites": [["Er", "4c", 0.019, 0.25, 0.1929], ["Co", "4c", 0.3473, 0.25, 0.9322], ["Si", "4c", 0.1957, 0.25, 0.6042]], "relaxed_in": "r²SCAN", "starting_structure": "a calculated one from the Materials Project"}, "values": {"log_moment_slope_with_log_volume": 3.97, "hydrostatic_bulk_modulus_GPa": 107}, "ground_state": {"method": "r²SCAN", "program": "our DFT code", "energy_above_hull_meV_per_atom": 17, "magnetic_order_without_4f_moments": "antiferromagnetic"}, "notes_on_the_results": {"notes": ["With 2% less and more volume (steps of 0.02 in ln V), and the shape and atoms relaxed, in the same magnetic order, the pressure changes by +2.21 and −2.07 GPa, which is a bulk modulus of 107 GPa. Each 1% of volume changes a by 0.24%, b by 0.24% and c by 0.53%.", "The integral of the spin density's size, which is 0.41 μB per atom, changes by −8.31% when squeezed and by +7.56% when stretched, so d ln m/d ln V is 3.97.", "The remaining notes are on the crystal's structure and ground state.", "The crystal lies 17 meV per atom above another structure of this formula, one built by analogy with a form of TbCoSi, in space group P4/nmm."]}, "run_times": {"this_property": ["Our DFT code, r²SCAN relaxation in a fixed cell, 8 runs (12 atoms, 450 k-points, spin-polarised): from 40 s (1 step) to 71 s (4 steps) on 16 vCPUs (AMD EPYC), summing to 7.0 min."]}}